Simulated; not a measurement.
{"formula": "K2Te", "space_group": "Fm-3m", "property": "point defect", "of": {"defect": "K vacancy"}, "method": {"name": "r²SCAN+rVV10 supercell at one k-point, searched from several starting structures in PBEsol, corrected for its size, and set against HSE06's band edges", "program": "VASP 6.6.1, with our DFT code for the band edges and the permittivity, and pydefect 0.10.1 for the correction", "known_error": "This sort of defect wasn't checked systematically, but donors' levels deeper than 0.1 eV were 0.4 eV from measured ones on average, and anion vacancies' 0.6 eV, and localised holes were up to 0.8 eV too deep; formation energies were 0.5 eV off for Schottky and Frenkel pairs, nearly all in halides, and a like calculation of neutral oxygen vacancies was 0.8 eV off."}, "notes": ["Charges from +1 to −1 were calculated, in a supercell of 48 atoms whose images lie 14.1 Å apart. There, at one mean-value k-point, away from Γ, VASP relaxed six defect structures with PBEsol, and then, with r²SCAN+rVV10, the best at each charge that the defect held. A relaxation stops, often at its first step in the second functional, once it is predicted to gain under 4 meV more in the first or 8 meV in the second, and that gain is counted. One that runs out of steps may have up to 50 meV left. The size correction (after Kumagai and Oba) uses a static permittivity of 5.4.", "The remaining notes are on the crystal's structure and ground state.", "The gap in r²SCAN+rVV10 is typically 20 to 30% too narrow, by our tests.", "With spin–orbit coupling a gap in r²SCAN+rVV10 is usually too narrow, so it needn't be nearer the real one than the gap without."], "caution": "Some of these results are doubtful; see the notes after them.", "structure": {"cell": {"a": 8.12}, "sites": [["K", "8c", 0.25, 0.25, 0.25], ["Te", "4a", 0, 0, 0]], "relaxed_in": "r²SCAN+rVV10", "starting_structure": "a measured one from the Crystallography Open Database"}, "values": {"host_band_gap_eV": 2.99, "stable_charges": [0, -1], "further_charges_may_be_stable": true, "transition_levels": [{"charges": "0/-1", "above_valence_band_eV": 1.18, "below_conduction_band_eV": 1.82, "kind": "hole localised at the defect"}], "formation_energy_with_fermi_level_at_valence_band_top_eV": {"0": 1.19, "-1": 2.36}, "formation_energy_with_fermi_level_in_mid_gap_eV": 0.86, "growth_for_these_energies": {"favours_the_defect": "most", "chemical_potentials_from_elements_at_0_K_eV": {"K": -1.43}, "in_equilibrium_with": ["solid K₅Te₃ from the Materials Project"]}, "opposite_growth": {"chemical_potentials_from_elements_at_0_K_eV": {"K": 0.0}, "in_equilibrium_with": ["elemental K"], "adds_to_formation_energy_eV": 1.43}, "unpaired_electrons": {"0": 1, "-1": 0}, "capture_of_a_carrier": {"charge_before": 0, "captures": "electron", "zero_phonon_line_eV": 1.82, "relaxation_energy_eV": 0.43, "mean_phonon_energy_meV": 15, "huang_rhys_factor": 28.6, "classical_barrier_to_nonradiative_capture_eV": 1.12, "emission_peak_if_radiative_eV": 1.39, "emission_width_at_300_K_eV": 0.36}}, "ground_state": {"method": "r²SCAN+rVV10", "program": "our DFT code", "energy_above_hull_meV_per_atom": 0, "magnetic_order": "none"}, "notes_on_the_results": {"notes": ["Aligned by the mean electrostatic potential, HSE06's valence-band top lies 0.28 eV below r²SCAN+rVV10's, and its conduction-band bottom 0.20 eV above r²SCAN+rVV10's, whose gap is 2.52 eV with the supercell's settings. These values leave out spin–orbit coupling, which narrows the ground state's gap by 0.21 eV. Unless it is said below, a deep level stays put while those edges move, so its depth changes by that edge's shift.", "At the level (0/−1) the hole is localised on a single Te (one with 7 K neighbours). Its energy is taken from the orbital that it empties, in the distorted cell with that orbital filled, since r²SCAN would spread it out, and moves with the valence-band top from r²SCAN to HSE06. It isn't known whether the defect can turn positive, since no starting structure put a second hole into the first one's distortion.", "At a charge of −1, its 4 nearest Te (at first 3.52 Å away) move about 0.25 Å outwards, and its 6 nearest K (at first 4.06 Å away) move about 0.25 Å inwards. At a charge of 0 the defect has the localised hole. 78% of its orbital is on one Te, with 6% on one K nearby. The Te's 7 bonds to K, of 3.43 to 3.46 Å, lengthen by 0.16 Å.", "At a charge of 0 the defect can capture an electron from the conduction-band bottom, which frees 1.82 eV. The atoms then move, by 3.3 amu^½ Å in mass-weighted distance, and give 0.43 eV to phonons, so the emission peaks at 1.39 eV. Of that relaxation, 0.19 eV is the correction for the cell's size, mostly for the ions' polarisation beyond it. The motion and its forces are only those within the cell. By the forces that set off that motion, the phonons' mean energy is 15 meV, and so the Huang–Rhys factor is 29. That makes the band 0.19 eV wide at half its height in the cold, and 0.36 eV at 300 K. The two states' parabolas cross 1.1 eV up, which is the classical barrier to capture without light. Any error in HSE06's gap passes into these energies. Stiff modes rule the phonons' mean energy, so the Huang–Rhys factor is a lower bound. In our tests in GaN, this method's emission peaks were 0.15 to 0.9 eV too low.", "By this method a hole also traps itself in the perfect crystal, by 0.30 eV, so no more than the rest of its depth binds it to the defect.", "With the Fermi level less than 0.63 eV below the conduction-band bottom its energy is below zero, so it would form until it had pushed the Fermi level back.", "HSE06 often makes so wide a gap too narrow, by a few tenths of an eV or, in the widest, by over 2 eV, so levels may lie further from one edge or both than is given, and one just inside the true gap may be missed. The edges' error also passes into the formation energies of charged states, and of those with a shallow or localised carrier.", "Another form of this crystal is 1 meV per atom lower, so this one may be unstable to a distortion that this supercell can't hold."]}, "run_times": {"this_property": ["Our DFT code, r²SCAN single point, 2 runs (3 atoms): 4 s (4×4×4 k-mesh) and 4 s (7×7×7 k-mesh) on 4 vCPUs (AMD EPYC).", "Our DFT code, r²SCAN single point with band energies, 2 runs (3 atoms, 4×4×4 k-mesh): 3 s (bands at 12 k-points) and 4 s (bands at 33 k-points) on 4 vCPUs (AMD EPYC).", "Our DFT code, HSE06 single point with band energies (3 atoms, 4×4×4 k-mesh, bands at 1 k-point): 10 s on 16 vCPUs (AMD EPYC).", "Our DFT code, r²SCAN single point with band energies (3 atoms, 5×5×5 k-mesh, bands at 4 k-points): 5 s on 4 vCPUs (AMD EPYC).", "Our DFT code, r²SCAN DFPT Γ-point phonons, permittivity and Born charges with their ground state (3 atoms, 5×5×5 k-mesh, further k-points of its own for the field's response): 17 s on 4 vCPUs (AMD EPYC).", "pydefect, finite-size charge corrections, 9 runs: 2 to 3 s each on 4 vCPUs, summing to 20 s.", "Its runs, timed or not, include those on the perfect crystal, and any on an element, but not those behind its hull of competing phases."]}}